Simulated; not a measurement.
{"formula": "TaNbAu2", "space_group": "Pmma", "property": "optical response and colour of a metal", "method": {"name": "r²SCAN", "program": "dft", "known_error": "In our tests on 21 metals, its reflectance near 633 nm missed the measured one by 4 percentage points in the median, but by 19 to 28 in copper, TiN and AuAl₂, and in an earlier test by 38 in VN."}, "notes": ["The spectrum is that of independent particles, without local fields or spin–orbit coupling. The free electrons' damping isn't calculated, but taken as 0.1 eV. The transitions between bands are smeared by 0.1 eV, and their lifetimes, which would smooth peaks and dips, are left out.", "A reflectance is a flat surface's at normal incidence, and the colour is that of its mirror reflection in daylight. They and ε are means over polarisations. The film is free-standing and has that mean ε, and the sunlight is AM1.5G. The sphere is far smaller than the wavelength, and a value for a range is a mean over photon energy.", "r²SCAN puts the filled d bands of Au too high, so any transitions from them begin too low, in a true metal by some tenths of an eV.", "The lowest plasmon is taken as the first energy at which ε₁ rises through zero with an ε₂ under 2, or under 5 if that zero is sharp. The strongest peak of energy loss can lie far higher. Over 8 eV ε₁ often grazes zero, so the plasmon can be many eV wide, and another zero could have counted. Its energy hasn't been tested against measurement."], "structure": {"cell": {"a": 3.792, "b": 4.278, "c": 8.705}, "sites": [["Ta", "2e", 0.25, 0, 0.1282], ["Nb", "2f", 0.25, 0.5, 0.8708], ["Au", "2e", 0.25, 0, 0.6305], ["Au", "2f", 0.25, 0.5, 0.3714]], "relaxed_in": "r²SCAN", "starting_structure": "a calculated one from the Alexandria database"}, "values": {"unscreened_plasma_energy_of_free_electrons_eV": 6.17, "least_unscreened_plasma_energy_over_polarisations_eV": 4.91, "polarisation_of_plasmon_and_onset": "along a", "lowest_plasmon_eV": 13.53, "interband_onset_eV": null, "reflectance_percent": {"450 nm": 56, "550 nm": 58, "633 nm": 57, "650 nm": 58}, "permittivity_at_633_nm": {"ε1": -1.6, "ε2": 24}, "interband_ε2": {"0.5 eV": 45, "0.75 eV": 33, "1 eV": 25, "1.25 eV": 27, "1.5 eV": 24, "2 eV": 23, "3 eV": 16, "5 eV": 11}, "plasmonic_quality_−ε1/ε2_at_633_nm": 0.07, "colour_CIELAB": {"L*": 81, "a*": -1, "b*": 2, "C*": 2}, "sunlight_absorbed_by_an_opaque_piece_percent": 36, "daylight_through_a_10_nm_film_percent": 20, "width_of_hyperbolic_range_eV": 0.0, "absorption_of_a_small_sphere_in_water_um2_per_um3": {"400 to 700 nm": 14, "700 to 1350 nm": 4.9}, "mean_interband_ε2_from_800_to_2500_nm": 30}, "ground_state": {"method": "r²SCAN", "program": "dft", "energy_above_hull_meV_per_atom": 50, "magnetic_order": "none"}, "notes_on_the_results": {"notes": ["The free electrons' plasma energy is 6.17 eV (7.0 along a, 6.4 along b and 4.9 along c). The plasmon is given for light polarised along a, where the crystal conducts best. That polarisation's ε₁ first rises through zero at 2.06 eV, but with an ε₂ of 19 that is too damped to count as a plasmon. The lowest zero that is sharp, or has little loss, is the plasmon at 13.53 eV.", "For light polarised along a, the ε₂ of the transitions between bands is already over 1 at 0.3 eV, the lowest energy that is looked at, so no onset is given. A clear window, in which it stays under 1 just above the plasmon, is looked for only where the plasmon lies under 5 eV.", "At 633 nm, depending on the polarisation, it reflects 53% along a, 59% along b and 60% along c, a contrast of 7 points.", "The absorption of a small sphere of it in water has no strong, clear peak between 0.5 and 5 eV, but rises to 46 μm² per μm³ by 5 eV. The sphere's plasmon needs ε₁ near −3.5 and a small ε₂.", "From 3.63 eV to 5.17 eV, ε₁ is negative for one polarisation and positive for another, and that is the widest of several such stretches. But to count as hyperbolic it has to be larger in size than ε₂ in both, and no such range is 0.05 eV wide. Within that stretch it comes nearest at 4.32 eV, where ε is −2.1 + 13i along a, −5.1 + 11i along b and 5.1 + 9.4i along c."]}, "run_times": {"this_property": ["r²SCAN single point with independent-particle optics (8 atoms, 432 k-points, 216-point k-mesh for the optics, 128 bands, k·p interpolation between the k-points): 3.5 min on 4 vCPUs (Intel Xeon)."]}}